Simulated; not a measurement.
{"formula": "C4H6N4O7", "space_group": "P-1", "property": "Bader charges", "method": {"name": "r²SCAN+rVV10, with Bader's analysis of the density", "program": "our DFT code", "known_error": "In our tests on over 100 crystals, our DFT code's and VASP's mean charges of an element differed by 0.01 e in the median, and by about 0.3 e at most, in perchlorates, where our DFT code's match a calculation with all the electrons."}, "notes": ["Sites are numbered by element in the order of the structure's list, and are given only where an element's atoms differ by 0.05 e or more.", "A Bader charge is not an oxidation state: in a salt it's usually smaller, and in an alloy it also counts how the atoms share the space.", "Our own script averages the atoms' charges, and gives any maximum of the density on a bond between two like atoms of a non-metal or metalloid to those atoms.", "The remaining notes are on the crystal's structure and ground state.", "In a crystal of molecules, the gap in r²SCAN+rVV10 was typically 35 to 45% narrower than by G₀W₀ in our tests."], "values": {"mean_charges_e": {"C": 0.56, "H": 0.22, "O": -0.54, "N": 0.06}, "charges_of_unlike_sites_e": {"C1": 0.62, "C2": 0.03, "C3": -0.01, "C4": 1.58, "H1": 0.08, "H2": 0.13, "H3": 0.11, "H4": 0.04, "H5": 0.51, "H6": 0.46, "O1": -0.43, "O2": -0.4, "O3": -0.45, "O4": -0.42, "O5": -0.43, "O6": -0.42, "O7": -1.26, "N1": 0.54, "N2": 0.52, "N3": 0.5, "N4": -1.32}, "mean_basin_volumes_Å3": {"C": 6.6, "H": 4.5, "O": 14.9, "N": 8.5}}, "structure": {"cell": {"a": 5.99, "b": 7.463, "c": 8.696, "alpha": 81.23, "beta": 87.52, "gamma": 88.48}, "sites": [["C", "2i", 0.1033, 0.1938, 0.2354], ["C", "2i", 0.2524, 0.0541, 0.3226], ["C", "2i", 0.303, 0.8866, 0.2459], ["C", "2i", 0.3908, 0.7324, 0.364], ["H", "2i", 0.1521, 0.837, 0.2014], ["H", "2i", 0.1705, 0.014, 0.4366], ["H", "2i", 0.4056, 0.1215, 0.3439], ["H", "2i", 0.4241, 0.9143, 0.1482], ["H", "2i", 0.4322, 0.5081, 0.6254], ["H", "2i", 0.4527, 0.383, 0.8108], ["O", "2i", 0.014, 0.503, 0.7567], ["O", "2i", 0.144, 0.3503, 0.4469], ["O", "2i", 0.1626, 0.1564, 0.9764], ["O", "2i", 0.1901, 0.0075, 0.695], ["O", "2i", 0.2505, 0.7774, 0.8744], ["O", "2i", 0.3207, 0.3843, 0.0519], ["O", "2i", 0.3467, 0.7257, 0.5055], ["N", "2i", 0.0742, 0.3655, 0.3175], ["N", "2i", 0.1357, 0.8708, 0.7805], ["N", "2i", 0.1996, 0.2546, 0.0713], ["N", "2i", 0.492, 0.3961, 0.6958]], "relaxed_in": "r²SCAN+rVV10", "starting_structure": "a measured one from the Crystallography Open Database"}, "ground_state": {"method": "r²SCAN+rVV10", "program": "our DFT code", "energy_above_hull_meV_per_atom": 616, "magnetic_order": "none"}, "run_times": {"this_property": ["Our DFT code, r²SCAN+rVV10 single point with Bader charges (42 atoms, 100 k-points): 21 s on 16 vCPUs (AMD EPYC)."]}}